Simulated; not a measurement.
{"formula": "CaCdSnF6", "space_group": "P312", "property": "effective masses", "method": {"name": "r²SCAN without spin–orbit coupling or phonons, as the bare bands' conductivity masses, averaged over each edge's carriers at 300 K", "program": "The DFT code and BoltzTraP2 26.3.1", "known_error": "In our tests against HSE06 with spin–orbit coupling, r²SCAN's mean masses were 8% off for the electrons of 12 semiconductors and 13% off for the holes of nine, which were mostly too light."}, "notes": ["A carrier's mass is the harmonic mean over directions.", "The distance to the next band is the least at one k-point, among the states within 0.1 eV of the edge.", "Coordinates of k are in the reciprocal axes of the conventional cell.", "The remaining notes are on the crystal's structure and ground state.", "The gap of a halide in r²SCAN is typically 25 to 35% too narrow, by our tests."], "structure": {"cell": {"a": 5.939, "c": 4.804}, "sites": [["Ca", "1a", 0, 0, 0], ["Cd", "1c", "1/3", "2/3", 0], ["Sn", "1f", "2/3", "1/3", 0.5], ["F", "6l", 0.0115, 0.3353, 0.2343]], "relaxed_in": "r²SCAN", "starting_structure": "a calculated one from the Alexandria database"}, "values": {"electron_mass_mₑ": 0.78, "electron_masses_by_direction_mₑ": {"in the ab plane": 0.83, "along c": 0.69}, "electron_density_of_states_mass_mₑ": 0.76, "effective_density_of_conduction_states_at_300_K_per_cm3": 1.7e+19, "conduction_bottom_at": "A", "distance_to_the_next_conduction_band_eV": 2.41, "hole_mass_mₑ": 1.8, "hole_masses_by_direction_mₑ": {"in the ab plane": 1.6, "along c": 2.2}, "hole_density_of_states_mass_mₑ": 2.6, "effective_density_of_valence_states_at_300_K_per_cm3": 1.1e+20, "valence_top_at": "near k = (0.65, −0.32, 0.25)", "distance_to_the_next_valence_band_eV": 2.59}, "ground_state": {"method": "r²SCAN", "program": "dft", "energy_above_hull_meV_per_atom": 127, "magnetic_order": "none"}, "run_times": {"this_property": ["r²SCAN single point with band energies, 3 runs (9 atoms, 80 k-points): from 12 s (bands at 1 k-point) to 25 s (bands at 52 k-points) on 4 vCPUs (Intel Xeon), summing to 51 s.", "r²SCAN single point with band energies, 3 runs (9 atoms, 80 k-points): from 6 s (bands at 235 k-points) to 11 s (bands at 320 k-points) on 16 vCPUs, summing to 26 s.", "BoltzTraP2, band interpolation and Boltzmann transport (9 atoms, 2 bands, 303 irreducible k-points): 4 s on 4 vCPUs (AMD EPYC).", "Together these used 11 vCPU-minutes."]}}